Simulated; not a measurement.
{"formula": "Ti5Si2Bi2", "space_group": "Cmce", "property": "electric field gradients and quadrupole couplings", "method": {"name": "r²SCAN", "program": "dft", "known_error": "In our tests on 74 crystals, 83 quadrupole couplings of various elements lay typically 10% from the measured ones, and within 25% four times in five, though small ones can be far off."}, "notes": ["The gradients are for atoms at rest. Vzz is the tensor's principal value of largest size. A coupling is the size of eQVzz/h, for the isotope's tabulated quadrupole moment Q (Stone, IAEA, INDC(NDS)-0833, 2021, and for Bi arXiv:2503.19488). A site's number counts its element's sites in the structure's order. The gradients are calculated with harder PAW data than usual, which can change the gradients at elements other than Bi by about a tenth.", "Spin–orbit coupling is left out, which can move the gradients at and beside Bi. In our tests it moved some heavy elements' by next to nothing, and Bi's in Bi₂Se₃ by over half."], "caution": "Some of these results are doubtful; see the notes after them.", "values": {"sites": {"Ti1": {"Vzz_1e21_V_per_m2": 4.22, "asymmetry": 0.43, "isotope": "49Ti", "quadrupole_coupling_size_MHz": 25.2, "highest_NQR_line_MHz": 5.3}, "Ti2": {"Vzz_1e21_V_per_m2": 0.59, "asymmetry": 0.48, "isotope": "49Ti", "quadrupole_coupling_size_MHz": 3.55, "highest_NQR_line_MHz": 0.742}, "Si": {"Vzz_1e21_V_per_m2": 1.62, "asymmetry": 0.6}, "Bi": {"Vzz_1e21_V_per_m2": 23.4, "asymmetry": 0.68, "Vzz_axis": "at 78° to its shortest bond (to Ti)", "isotope": "209Bi", "quadrupole_coupling_size_MHz": 239, "highest_NQR_line_MHz": 38.3}}}, "structure": {"cell": {"a": 13.807, "b": 6.927, "c": 6.876}, "sites": [["Ti", "4a", 0, 0, 0], ["Ti", "16g", 0.1144, 0.1644, 0.3295], ["Si", "8f", 0, 0.1265, 0.6248], ["Bi", "8d", 0.2116, 0, 0]], "relaxed_in": "r²SCAN", "starting_structure": "a calculated one from the Alexandria database"}, "ground_state": {"method": "r²SCAN", "program": "dft", "energy_above_hull_meV_per_atom": 38, "magnetic_order": "none"}, "notes_on_the_results": {"notes": ["By Löwdin's projections, Bi's p orbital along the axis of Vzz holds 1.20 electrons, and the two across it 1.28 each on average. These counts move charge from anions to cations, so they compare only between sites with like neighbours, and to about 0.03 electron. In our tests an imbalance of under 0.2 electron followed the gradient poorly.", "At Ti1, Ti2 and Si, a coarser mesh of k-points may change the gradient by up to a quarter, or by 0.04 × 10²¹ V/m² where it is small."]}, "run_times": {"this_property": ["r²SCAN single point with electric field gradients, 2 runs (18 atoms, 800 eV cutoff): 46 s (300 k-points) and 82 s (640 k-points) on 16 vCPUs (Intel Xeon).", "r²SCAN single point (18 atoms, 300 k-points): 16 s on 16 vCPUs (AMD EPYC).", "Together these used 38 vCPU-minutes."]}}